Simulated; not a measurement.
{"formula": "Cd3As2", "space_group": "I4_1/acd", "property": "a calculation that gave no result", "of": "relaxed structure and ground state", "method": {"name": "HSEsol", "program": "The DFT code and perhaps 0.2.0", "in_general": "The crystal is relaxed with density functional theory in a plane-wave PAW code, using HSEsol, a hybrid of PBEsol with a quarter of exact exchange at short range, with spin. DFT starts from a learned potential's guess (PET-MAD or PET-OMat) where that lies near the starting structure, and from the starting structure too where the guess goes far. A few collinear magnetic orders are tried wherever a moment survives, and the relaxation keeps the starting symmetry unless such an order lowers it. All this is at 0 K, for perfectly ordered crystals, without zero-point energy, spin–orbit coupling, a Hubbard U or long-range dispersion forces. Here r²SCAN relaxes each crystal first and searches its magnetic orders. HSEsol then relaxes it again on a coarser k-mesh, and its energy is corrected to the usual mesh by the change that r²SCAN shows between the two. In HSE06, where we tested it, that leaves an error of about 2 meV per atom in an insulator, and up to 20 in a metal. Where both functionals give a crystal no moments and a gap of over 0.15 eV, and r²SCAN shows that the coarser mesh displaces its structure, that is corrected in the same way."}, "notes": ["Its times may leave out other runs that it had begun."], "structure": {"relaxed_in": null, "starting_structure": "a measured one from the Crystallography Open Database", "before_relaxation": {"space_group": "I4_1/acd", "origin_choice": 2, "cell": {"a": 12.633, "c": 25.427}, "sites": [["Cd", "32g", 0.1078, 0.1383, 0.3225], ["Cd", "32g", 0.1188, 0.1061, 0.0625], ["Cd", "32g", 0.1196, 0.1105, 0.6975], ["As", "16d", 0, 0.25, 0.2507], ["As", "16e", 0.2392, 0, 0.25], ["As", "32g", 0.0079, 0.004, 0.6268]]}}, "notes_on_the_results": {"notes": ["It was stopped before it finished."]}, "run_times": {"this_calculation": ["The learned potential PET-MAD, first guess at the structure, which DFT may not use (80 atoms): 16 s on 4 vCPUs (AMD EPYC).", "r²SCAN single point, 4 runs (80 atoms): from 62 s (9 k-points, spin-polarised) to 2.0 min (75 k-points) on 16 vCPUs, summing to 6.1 min.", "r²SCAN relaxation (80 atoms, 3×3×3 k-mesh, 5 steps): 4.0 min on 16 vCPUs (Intel Xeon).", "HSEsol relaxation, unfinished (80 atoms, 4 k-points): 10 h on 32 vCPUs (Intel Xeon).", "Together these used 323 vCPU-hours."]}}